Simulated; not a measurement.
{"formula": "LiCeF5", "space_group": "I4_1/a", "property": "band gap", "method": {"name": "HSE06, without phonons or spin–orbit coupling, but for the values that name the coupling", "program": "dft", "known_error": "In our three tests on gaps that end in an empty f level, HSE06 without spin–orbit coupling lay 0 to 1.1 eV above the measured optical gap."}, "notes": ["The change that spin–orbit coupling makes to the gap is from HSE06 made self-consistent with it."], "values": {"band_gap_eV": 4.51, "gap_type": "direct", "valence_top_at": "Γ", "conduction_bottom_at": "Γ", "least_direct_gap_eV": 4.51, "band_gap_with_spin_orbit_eV": 4.33, "least_direct_gap_with_spin_orbit_eV": 4.33}, "structure": {"origin_choice": 2, "cell": {"a": 14.736, "c": 6.524}, "sites": [["Li", "16f", 0.0719, 0.1662, 0.2683], ["Ce", "16f", 0.0626, 0.0559, 0.7445], ["F", "16f", 0.0357, 0.0516, 0.3685], ["F", "16f", 0.0488, 0.1659, 0.9807], ["F", "16f", 0.0675, 0.3592, 0.6791], ["F", "16f", 0.0764, 0.4596, 0.0037], ["F", "16f", 0.1577, 0.4563, 0.3949]], "relaxed_in": "r²SCAN", "starting_structure": "a calculated one from the Materials Project"}, "ground_state": {"method": "r²SCAN", "program": "dft", "energy_above_hull_meV_per_atom": 0, "band_gap_eV": 2.76, "magnetic_order": "none"}, "run_times": {"this_property": ["HSE06 single point with band energies, 2 runs (56 atoms): 6.4 min (24 k-points, bands at 3 k-points) and 8.3 min (3×3×3 k-mesh, bands at 6 k-points) on 32 vCPUs.", "r²SCAN+SOC single point with band energies (56 atoms, 3×3×3 k-mesh, with a search for the band edges over many further k-points): 44 s on 16 vCPUs (AMD EPYC).", "HSE06+SOC single point (56 atoms, 3×3×3 k-mesh): 6.1 h on 8 vCPUs (AMD EPYC).", "Together these used 57 vCPU-hours."]}}